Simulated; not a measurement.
{"formula": "Ba3TeSe2", "space_group": "P-3m1", "property": "orbital make-up of the electronic states", "method": {"name": "r²SCAN+rVV10, with Löwdin's projections of the states", "program": "our DFT code", "known_error": "In our tests on 61 crystals, our DFT code and VASP agreed within 0.05 eV on a centre and 1 point on a share nine times in ten, but another choice of orbitals often changes a share by 10 to 60% of itself, and typically moves a centre by 0.1 eV, or by 0.3 for an early metal's d and 0.7 for a metal's p."}, "notes": ["Our DFT code projects the states on free atoms' orbitals, made orthogonal by Löwdin's method, and our own script averages over energy, so counts and shares are approximate.", "A shell's centre is the mean energy of the middle 80% of its filled states, over all its element's atoms, and its marks are the means around their 10% and 90% points. Its count includes its share of the bonds, so a formally empty shell has one too.", "Energies are from the valence-band top, and states are counted down to −17 eV. A shell may have gaps between its marks, so its centre is a mean and needn't be a level. Weight in a distant band can pull a mark far out, and the centre too.", "The shares of the highest filled and the lowest empty state are means over any states that are degenerate with them. Those within 0.3 eV can differ, since a flatter band nearby can outweigh that state.", "The rest of the states lies in shells that aren't named, such as most elements' outer s, or in no orbital, as between the atoms. Most metals' empty p shells aren't projected on, so their neighbours' counts and shares take in part of that weight.", "The empty d shell of Ba is projected on for the shares, and not for the counts.", "The d shell of Ba is wide enough to take in part of the neighbours' states, so its weight in the filled states can be too high.", "These states are calculated without spin–orbit coupling, which would split Ba 5p, Se 4p and Te 5p.", "The remaining notes are on the crystal's structure and ground state.", "The gap in r²SCAN+rVV10 is typically 20 to 30% too narrow, by our tests.", "With spin–orbit coupling a gap in r²SCAN+rVV10 is usually too narrow, so it needn't be nearer the real one than the gap without."], "values": {"filled_shells": {"Ba 5p": {"electrons_per_atom": 6.0, "centre_eV": -12.34, "lower_mark_eV": -12.8, "upper_mark_eV": -11.6}, "Te 5s": {"electrons_per_atom": 1.8, "centre_eV": -9.1, "lower_mark_eV": -10.3, "upper_mark_eV": -9.0}, "Te 5p": {"electrons_per_atom": 5.4, "centre_eV": -0.79, "lower_mark_eV": -1.6, "upper_mark_eV": -0.3}, "Se 4p": {"electrons_per_atom": 5.5, "centre_eV": -1.22, "lower_mark_eV": -1.8, "upper_mark_eV": -0.7}}, "shares_within_0.3_eV_of_the_valence_band_top_percent": {"Te 5p": 69, "Se 4p": 17, "Ba 5d": 11, "the rest": 2}, "shares_within_0.3_eV_of_the_conduction_band_bottom_percent": {"Ba 5d": 95, "Se 4p": 1, "Te 5p": 1, "the rest": 2}, "shares_of_the_highest_filled_state_percent": {"Te 5p": 67, "Se 4p": 26, "Ba 5d": 5, "the rest": 2}, "shares_of_the_lowest_empty_state_percent": {"Ba 5d": 98, "the rest": 2}}, "structure": {"cell": {"a": 4.763, "c": 11.7}, "sites": [["Ba", "1a", 0, 0, 0], ["Ba", "2d", "1/3", "2/3", 0.3199], ["Te", "1b", 0, 0, 0.5], ["Se", "2d", "1/3", "2/3", 0.8399]], "relaxed_in": "r²SCAN+rVV10", "starting_structure": "a calculated one from the Open Quantum Materials Database"}, "ground_state": {"method": "r²SCAN+rVV10", "program": "our DFT code", "energy_above_hull_meV_per_atom": 11, "magnetic_order": "none"}, "notes_on_the_results": {"notes": ["The highest energy at which Ba 5p holds most of the states is −12.14 eV, and the next band begins 0.90 eV above that."]}, "run_times": {"this_property": ["Our DFT code, r²SCAN+rVV10 single point with density of states, 2 runs (6 atoms, 108 k-points, 980-point k-mesh for the density of states): 9 to 12 s each on 16 vCPUs (AMD EPYC).", "Of these, the runs added for the analysis of the shells (methods run: r²SCAN+rVV10) used 3.2 vCPU-minutes.", "Of these, the runs added for the analysis of the band edges (methods run: r²SCAN+rVV10) used 2.4 vCPU-minutes.", "A calculation may also rest on runs that weren't added for it."]}}